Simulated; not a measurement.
{"formula": "RaN", "space_group": "C2/m", "property": "electric field gradients and quadrupole couplings", "method": {"name": "r²SCAN+rVV10", "program": "dft", "known_error": "In our tests on 74 crystals, none a known magnet or with a U, 83 quadrupole couplings lay typically 10% from the measured ones, but small ones can be far off, and in four salts with nearly degenerate d orbitals Fe's Mössbauer splittings were mostly 1.6 to 3 times too large."}, "notes": ["The gradients are for atoms at rest. Vzz is the tensor's principal value of largest size. A coupling is the size of eQVzz/h, for the isotope's tabulated quadrupole moment Q (Stone, IAEA, INDC(NDS)-0833, 2021). A site's number counts its element's sites in the structure's order.", "We haven't compared a gradient at Ra1 and Ra2 with measurement, so the known error doesn't cover it.", "The gradients are those of the magnetic state, whose order, uneven filling of the orbitals or slight distortion can give a site a gradient or an asymmetry that the structure's symmetry forbids. Where it makes a site's atoms differ, the largest is given. An NQR line leaves out the hyperfine field of that order, which would split it.", "The values leave out spin–orbit coupling.", "The remaining notes are on the crystal's structure and ground state.", "Nearly all the compounds of Ra from which the hull is built are copies of like elements' compounds, so a missing competing phase is likelier than usual.", "r²SCAN+rVV10 can choose the wrong magnetic order, or give one to a crystal that really has none."], "caution": "The crystal's structure or ground state is in some doubt; see the notes after the results.", "structure": {"cell": {"a": 14.689, "b": 4.058, "c": 7.072, "beta": 91.83}, "sites": [["Ra", "4i", 0.141, 0, 0.4053], ["Ra", "4i", 0.3565, 0, 0.094], ["N", "4i", 0.0162, 0, 0.0814], ["N", "4i", 0.2632, 0, 0.7496]], "relaxed_in": "r²SCAN+rVV10", "starting_structure": "a guess, made by putting other elements into another crystal's structure, with its cell estimated from like compounds, by learned potentials and a fit to DFT's volumes"}, "values": {"sites": {"Ra1": {"Vzz_1e21_V_per_m2": -40.1, "asymmetry": 0.55}, "Ra2": {"Vzz_1e21_V_per_m2": 26.0, "asymmetry": 0.58}, "N1": {"Vzz_1e21_V_per_m2": -1.48, "asymmetry": 0.16, "Vzz_axis": "towards a neighbouring N", "isotope": "14N", "quadrupole_coupling_size_MHz": 0.729, "highest_NQR_line_MHz": 0.575}, "N2": {"Vzz_1e21_V_per_m2": -0.42, "asymmetry": 0.38, "Vzz_axis": "at 49° to its shortest bond (to Ra)", "isotope": "14N", "quadrupole_coupling_size_MHz": 0.21, "highest_NQR_line_MHz": 0.177}}}, "ground_state": {"method": "r²SCAN+rVV10", "program": "dft", "energy_above_hull_meV_per_atom": 27, "magnetic_order": "antiferromagnetic"}, "notes_on_the_results": {"notes": ["By Löwdin's projections, N1's p orbital along the axis of Vzz holds 1.23 electrons, and the two across it 1.26 each on average; N2's p orbital along the axis of Vzz holds 1.39 electrons, and the two across it 1.37 each on average. These counts move charge from anions to cations, so they compare only between sites with like neighbours, and to about 0.03 electron. In our tests an imbalance of under 0.2 electron followed the gradient poorly.", "The remaining notes are on the crystal's structure and ground state.", "Where a spin is spread over several atoms, as here, the gap in r²SCAN+rVV10 was typically about half of HSE06's in our tests."]}, "run_times": {"this_property": ["r²SCAN+rVV10 single point with electric field gradients (16 atoms, 120 k-points, spin-polarised): 1.8 min on 16 vCPUs (Intel Xeon).", "r²SCAN+rVV10 single point (16 atoms, 120 k-points, spin-polarised): 2.7 min on 16 vCPUs (Intel Xeon).", "Together these used 72 vCPU-minutes."]}}